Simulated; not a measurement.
{"formula": "Na2S", "space_group": "Fm-3m", "property": "the elastic constants, and the bulk, shear and Young's moduli", "method": {"name": "small strains, starting from the crystal as relaxed in LDA", "program": "our DFT code", "run_in": "LDA", "as_run": ["Our DFT code strained the relaxed crystal, in LDA."], "in_general": "The cell is strained slightly along each independent direction, its atoms are relaxed, and the elastic constants are read from the stresses, in the ground state's own method and magnetic order. The moduli are Hill's means for a dense polycrystal at 0 K. They say how a perfect crystal gives at first, and nothing of when it yields or breaks. Our DFT code, VASP or ABINIT gives the forces and stresses, and our own scripts fit the constants to them. Outside our DFT code they also relax the atoms, and they correct VASP's stress for its cutoff."}, "notes": ["Our DFT code strained the relaxed crystal, in LDA."], "structure": {"cell": {"a": 6.384}, "sites": [["Na", "8c", 0.25, 0.25, 0.25], ["S", "4a", 0, 0, 0]], "relaxed_in": "LDA", "starting_structure": "a measured one from the Crystallography Open Database"}, "values": {"bulk_modulus_in_GPa": 34, "shear_modulus_in_GPa": 20, "Young's_modulus_in_GPa": 50}, "notes_on_the_results": {"notes": ["Elastic constants in GPa (atoms relaxed under strains of about 1%): C₁₁ = 61.0, C₁₂ = 19.8, C₄₄ = 19.9.", "A polycrystal, by Hill's mean: bulk modulus 33.6 GPa, shear modulus 20.1 GPa, Young's modulus 50.4 GPa, Poisson's ratio 0.25."]}, "run_times": {"this_calculation": ["Our DFT code, LDA relaxation in a fixed cell for the elastic constants, 2 runs (3 atoms, 7×7×7 k-mesh, 2 steps): 2 s each on 4 vCPUs (AMD EPYC)."]}}